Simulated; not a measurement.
{"formula": "C8H16O5Sn", "space_group": "C2/c", "property": "refractive index and optical absorption", "method": {"name": "r²SCAN+rVV10 by independent particles, moved to HSE06's gap, without excitons, local fields, phonons or spin–orbit coupling", "program": "dft", "known_error": "In our tests on 54 crystals with direct gaps over 1.2 eV, it missed the refractive index measured below the gap by 3% on average, while Abbe numbers were about a quarter too high, and absorption near the edge was often only half the measured."}, "notes": ["Local fields would lower the index and the absorption most for light polarised perpendicular to its chains.", "Coordinates of k are in the reciprocal axes of the conventional cell.", "The remaining notes are on the crystal's structure and ground state.", "The gap in r²SCAN+rVV10 is typically 20 to 30% too narrow, by our tests."], "structure": {"cell": {"a": 16.526, "b": 6.35, "c": 11.549, "beta": 117.95}, "sites": [["Sn", "4e", 0, 0.1397, 0.25], ["H", "8f", 0.0036, 0.416, 0.8198], ["H", "8f", 0.1654, 0.1173, 0.4524], ["H", "8f", 0.1596, 0.2053, 0.8176], ["H", "8f", 0.1693, 0.2784, 0.331], ["H", "8f", 0.1734, 0.0411, 0.7067], ["H", "8f", 0.1771, 0.3041, 0.1316], ["H", "8f", 0.1741, 0.4199, 0.6166], ["H", "8f", 0.1883, 0.4228, 0.0017], ["C", "8f", 0.0029, 0.1175, 0.9844], ["C", "8f", 0.1463, 0.1256, 0.3481], ["C", "8f", 0.1894, 0.0553, 0.81], ["C", "8f", 0.2069, 0.4375, 0.1055], ["O", "4e", 0, 0.4908, 0.25], ["O", "8f", 0.0015, 0.2516, 0.0626], ["O", "8f", 0.0086, 0.1563, 0.8818]], "relaxed_in": "r²SCAN+rVV10", "starting_structure": "a measured one from the Crystallography Open Database"}, "values": {"refractive_index_at_long_wavelengths": 1.62, "electronic_permittivity": 2.63, "refractive_index_at_589_nm": 1.64, "refractive_index_at_589_nm_by_polarisation": {"along b": 1.6, "nearly perpendicular to the bc plane": 1.62, "at 5° from c": 1.7}, "birefringence_at_long_wavelengths": 0.085, "birefringence_at_589_nm": 0.093, "abbe_number": 48, "onset_of_direct_absorption_at_1_per_μm_eV": 4.85, "onset_above_band_gap_eV": 0.09, "onset_of_direct_absorption_at_10_per_μm_eV": 5.3, "direct_absorption_at_589_nm_per_μm": 0, "efficiency_of_an_ideal_solar_cell_0.5_μm_thick_by_direct_absorption_percent": 0.0}, "ground_state": {"method": "r²SCAN+rVV10", "program": "dft", "energy_above_hull_meV_per_atom": 119, "magnetic_order": "none"}, "notes_on_the_results": {"notes": ["Every transition is moved up by 1.19 eV, which makes the least direct gap 4.82 eV, as in HSE06. The band gap in HSE06 is 4.76 eV, and without phonons nothing is absorbed between the two.", "The transition across r²SCAN+rVV10's least direct gap, at a point near k = (0, 0.44, 0), is weak: its Kane energy 2|p|²/m is 0.03 eV, as a mean over polarisations. That is summed over the 2 transitions within about 0.03 eV of the lowest. The first transition at that point whose mean Kane energy is 1 eV or more lies 1.84 eV higher.", "Some polarisation reaches 1 per μm at 4.82 eV, and each has done so by 5.28 eV. But they don't all reach it at once until 6.43 eV.", "Up to 12 eV, the mean ε₂, smoothed, has 6 peaks, of which the lowest in energy and the most prominent are 0.60 at 5.4 eV, 1.7 at 7.8 eV, 2.4 at 9.6 eV and 3.0 at 10.2 eV.", "The onsets share the error of HSE06's gap. In our tests on crystals other than halides to which it gave 4 to 6 eV, HSE06 missed 14 measured band gaps by 0.4 eV on average, nearly always too narrow, and 28 edges of absorption by as much, either way."]}, "run_times": {"this_property": ["HSE06 single point with band energies (60 atoms, 12 k-points, bands at 5 k-points): 99 s on 16 vCPUs (AMD EPYC).", "r²SCAN+rVV10 single point with independent-particle optics, 2 runs (60 atoms, 36 k-points): 23 s (1 k-point for the optics, 88 empty bands) and 3.8 min (136 empty bands) on 16 vCPUs (AMD EPYC).", "Together these used 94 vCPU-minutes."]}}